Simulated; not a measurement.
{"formula": "MgZnO2", "space_group": "R-3m", "property": "refractive index and optical absorption", "method": {"name": "r²SCAN by independent particles, moved to HSE06's gap, without excitons, local fields, phonons or spin–orbit coupling", "program": "dft", "known_error": "In our tests on 54 crystals with direct gaps over 1.2 eV, it missed the refractive index measured below the gap by 3% on average, while Abbe numbers were about a quarter too high, and absorption near the edge was often only half the measured."}, "notes": ["The remaining notes are on the crystal's structure and ground state.", "The gap in r²SCAN is typically 20 to 30% too narrow, by our tests."], "values": {"refractive_index_at_long_wavelengths": 1.85, "electronic_permittivity": 3.43, "refractive_index_at_589_nm": 1.88, "refractive_index_at_589_nm_by_polarisation": {"across c": 1.87, "along c": 1.88}, "birefringence_at_long_wavelengths": 0.005, "birefringence_at_589_nm": 0.006, "abbe_number": 47, "onset_of_direct_absorption_at_1_per_μm_eV": 5.06, "onset_above_band_gap_eV": 0.58, "onset_of_direct_absorption_at_10_per_μm_eV": 5.57, "direct_absorption_at_589_nm_per_μm": 0, "efficiency_of_an_ideal_solar_cell_0.5_μm_thick_by_direct_absorption_percent": 0.0}, "structure": {"cell": {"a": 3.001, "c": 14.626}, "sites": [["Mg", "3a", 0, 0, 0], ["Zn", "3b", 0, 0, 0.5], ["O", "6c", 0, 0, 0.2523]], "relaxed_in": "r²SCAN", "starting_structure": "a calculated one from the Alexandria database"}, "ground_state": {"method": "r²SCAN", "program": "dft", "energy_above_hull_meV_per_atom": 50, "magnetic_order": "none"}, "notes_on_the_results": {"notes": ["Every transition is moved up by 1.13 eV, which makes the least direct gap 4.85 eV, as in HSE06. The band gap in HSE06 is 4.47 eV, and without phonons nothing is absorbed between the two.", "The transition across r²SCAN's least direct gap, at Γ, is forbidden or nearly so: its Kane energy 2|p|²/m is under 0.01 eV. The first transition at that point whose mean Kane energy is 1 eV or more lies 0.41 eV higher.", "Some polarisation reaches 1 per μm at 5.00 eV, and at 5.11 eV all of them do, a spread of 0.11 eV. By axis, it is first reached at 5.11 eV across c and 5.00 eV along c.", "Up to 12 eV, the mean ε₂, smoothed, has a peak of 3.9 at 10.6 eV.", "The onsets share the error of HSE06's gap. In our tests on crystals other than halides to which it gave 4 to 6 eV, HSE06 missed 14 measured band gaps by 0.4 eV on average, nearly always too narrow, and 28 edges of absorption by as much, either way."]}, "run_times": {"this_property": ["HSE06 single point with band energies (4 atoms, 196 k-points, bands at 2 k-points): 7 s on 16 vCPUs (AMD EPYC).", "r²SCAN single point with independent-particle optics, 2 runs (4 atoms, 500 k-points): 3 s (1 k-point for the optics, 7 empty bands) and 22 s (11 empty bands) on 4 vCPUs (AMD EPYC).", "Together these used 3.5 vCPU-minutes."]}}